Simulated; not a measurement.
{"formula": "Cs2UF8", "space_group": "Imm2", "property": "orbital make-up of the electronic states", "method": {"name": "r²SCAN, with Löwdin's projections of the states", "program": "our DFT code", "known_error": "In our tests on 61 crystals, our DFT code and VASP agreed within 0.05 eV on a centre and 1 point on a share nine times in ten, but another choice of orbitals often changes a share by 10 to 60% of itself, and typically moves a centre by 0.1 eV, or by 0.3 for an early metal's d and 0.7 for a metal's p."}, "notes": ["Our DFT code projects the states on free atoms' orbitals, made orthogonal by Löwdin's method, and our own script averages over energy, so counts and shares are approximate.", "A shell's centre is the mean energy of the middle 80% of its filled states, over all its element's atoms, and its marks are the means around their 10% and 90% points. Its count includes its share of the bonds, so a formally empty shell has one too.", "What a shell has below the lowest energy that is counted, as in the 2s bands of N, O and F, is left out, so its count can be short.", "Energies are from the valence-band top, and states are counted down to −12 eV, or −17 for Cs 5p. A shell may have gaps between its marks, so its centre is a mean and needn't be a level. Weight in a distant band can pull a mark far out, and the centre too.", "In reality the 5f states of U are much changed by spin–orbit coupling and by correlation, which are left out, so their figures are only a rough guide.", "The shares of the highest filled and the lowest empty state are means over any states that are degenerate with them. Those within 0.3 eV can differ, since a flatter band nearby can outweigh that state.", "The rest of the states lies in shells that aren't named, such as most elements' outer s, or in no orbital, as between the atoms. Most metals' empty p shells aren't projected on, so their neighbours' counts and shares take in part of that weight.", "The empty d shell of Cs isn't projected on, so the other atoms' shares take in part of that weight.", "The d shell of U is wide enough to take in part of the neighbours' states, so its weight in the filled states can be too high.", "These states are calculated without spin–orbit coupling, which would split Cs 5p.", "The remaining notes are on the crystal's structure and ground state.", "In our tests against measurement, r²SCAN bound uranium's fluorides and chlorides too strongly, by 0.06 to 0.24 eV per atom, and most at its highest valences.", "Where empty 5f levels set the gap, that in r²SCAN can be far narrower than a hybrid functional's, and we haven't tested it against measurement.", "With spin–orbit coupling a gap in r²SCAN is usually too narrow, so it needn't be nearer the real one than the gap without."], "caution": "The crystal's structure or ground state is in some doubt; see the notes after the results.", "structure": {"cell": {"a": 6.333, "b": 13.116, "c": 5.295}, "sites": [["Cs", "4d", 0, 0.3173, 0], ["U", "2a", 0, 0, 0.1441], ["F", "4c", 0.2655, 0, 0.3812], ["F", "4d", 0, 0.1414, 0.3572], ["F", "8e", 0.202, 0.0975, 0.9343]], "relaxed_in": "r²SCAN", "starting_structure": "a guess, made by putting other elements into another crystal's structure, and relaxing or resizing it with learned potentials"}, "values": {"filled_shells": {"Cs 5p": {"electrons_per_atom": 5.9, "centre_eV": -4.03, "lower_mark_eV": -4.4, "upper_mark_eV": -2.4}, "U 6d": {"electrons_per_atom": 1.3, "centre_eV": -2.66, "lower_mark_eV": -3.6, "upper_mark_eV": -2.2}, "U 5f": {"electrons_per_atom": 2.2, "centre_eV": -1.72, "lower_mark_eV": -2.4, "upper_mark_eV": -0.9}, "F 2p": {"electrons_per_atom": 5.4, "centre_eV": -1.28, "lower_mark_eV": -2.8, "upper_mark_eV": -0.1}}, "shares_within_0.3_eV_of_the_valence_band_top_percent": {"F 2p": 94, "U 5f": 1, "the rest": 5}, "shares_within_0.3_eV_of_the_conduction_band_bottom_percent": {"U 5f": 83, "F 2p": 14, "the rest": 2}, "shares_of_the_highest_filled_state_percent": {"F 2p": 95, "U 5f": 1, "the rest": 4}, "shares_of_the_lowest_empty_state_percent": {"U 5f": 86, "F 2p": 12, "the rest": 2}}, "ground_state": {"method": "r²SCAN", "program": "our DFT code", "energy_above_hull_meV_per_atom": 0, "magnetic_order": "none"}, "notes_on_the_results": {"notes": ["The highest energy at which Cs 5p holds most of the states is −3.80 eV, and the next band begins 0.80 eV above that.", "The remaining notes are on the crystal's structure and ground state.", "The crystal's relaxation moved far from the starting structure."]}, "run_times": {"this_property": ["Our DFT code, r²SCAN single point with density of states (11 atoms, 5×5×5 k-mesh, 11×11×11 k-mesh for the density of states): 44 s on 16 vCPUs (Intel Xeon)."]}}